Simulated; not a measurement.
{"material": "amorphous SiO₂/largely crystalline HfO₂ with an oxide layer of 50% Sr and 50% Zr", "family": "dipole layers between amorphous silica and largely crystalline hafnia", "design": {"dopant": "Zr", "codopant": "Sr", "share": 50}, "added_cations_1e14_per_cm2": {"Sr": 3.63, "Zr": 3.63}, "method": "Learned potentials made this structure. NEP89 quenched the two films, and PET-MAD relaxed them, and then, with every mass set to 25 u, melted the middle of the stack at 5000 K, held it at 3200 K for 4.5 ps, cooled it to 1400 K in 9 ps and then to 100 K, and relaxed it. r²SCAN at 500 eV (PAW, Γ point, dipole correction) then relaxed it for up to 12 steps, towards 0.12 eV/Å. Atoms tagged 0 stayed where the potentials put them, and those tagged 2 moved as one body. The undoped stacks' and crystalline oxides' values were calculated beforehand in the DFT code, with the same PAW files. A threshold shift is the vacuum step of a blank, which is the same stack with a layer of HfO₂, less this stack's.", "check_against_measurements": "This method missed its check: for six elements, differences between mean shifts were 0.32 V off, where 0.25 was allowed and predicting no change gives 0.44. That supports a large change's direction, and not its size. The other quantities are unchecked. Measured with Sr alone, in other stacks: the most negative of five caps of unknown dose (Kirsch et al., Applied Physics Letters, 2008), whose shifts were 0.25 to 0.6 V in size (Sivasubramani et al., VLSI Symposium 2007). No measured shift was compared for Zr.", "limits": "There is no silicon channel, gate metal or fixed charge, and the layer was put at the interface by hand. The potentials have no explicit long-range electrostatics. PET-MAD's energies favour large dipoles more than r²SCAN's do, so it probably exaggerates differences between layers. The slab's free faces can set its gap. The melt's height is fixed by an assumed volume for each oxide, which the added thickness mostly repeats.", "note": "This is one small glass. Its step scatters from glass to glass by 0.6 to 1.2 V, depending on the layer, so only the mean of many is a prediction. A state's shares are as the DFT code divides it among the atoms, and another division would give other shares.", "zero_of_the_shifts": "The blank only adds HfO₂ to HfO₂, which should shift nothing, yet its vacuum step lies 0.26 ± 0.05 V from that of the stack with no layer, for an unknown cause. So the zero of these shifts is unsure by about that much, and those from the blank were mostly more negative than the measured ones.", "threshold_shift_of_all_cells_V": {"mean": -0.602, "standard_error": 0.078, "cells": 128, "mean_from_the_stack_with_no_layer": -0.338}, "r2SCAN": {"vacuum_step_hafnia_less_silica_eV": -0.601, "slab_gap_eV": 3.925, "highest_filled_state_shares": {"O": 0.94, "Si": 0.01, "Hf": 0.02, "Zr": 0.02, "Sr": 0.01}, "lowest_empty_state_shares": {"O": 0.61, "Si": 0.26, "Hf": 0.0, "Zr": 0.05, "Sr": 0.08}, "threshold_shift_V": -0.426, "largest_force_left_eV_per_angstrom": 0.922, "dopants": {"Sr": {"effective_coordination_number": 5.25, "oxygen_bond_angstrom": 2.568, "share_of_its_oxygens_on_Si": 0.61, "share_of_its_oxygens_on_Hf": 0.28}, "Zr": {"effective_coordination_number": 5.09, "oxygen_bond_angstrom": 2.066, "share_of_its_oxygens_on_Si": 0.31, "share_of_its_oxygens_on_Hf": 0.44}}, "Si_O_Si_bridges": 43, "oxygens_on_one_Si": 10, "O_O_bonds": 0}, "structure_from_the_learned_potentials": {"cell_angstrom": [10.5, 10.5, 29.0], "elements": "O Si O Si O O O O O O Si O Si O O O O Si O Si O O O Si O O Si O O O O Si Si Si O O Si O Si O O O O O O O Si Si Si O Si O Si Si O Si O O O O Si O Si Si O O O O O O Si O O Hf O O O O O O O Hf O O Hf O O Hf Hf Hf Hf O O O O O Hf O O O O O Hf O Hf Hf Hf O Hf O Hf Hf O O O Hf O Hf Hf O O O O Hf O O O O O O Hf O O Hf O O Hf O O Hf Hf O O O Zr O Sr Zr O Zr Sr O Sr Zr O O O O O O Sr O O O", "tags": "10001100010110110101101110011001111100011100111000100111100001000000010011211212221112221112221121211221212112211211211221221222211222112112221111111111111111111111", "positions_angstrom": [[1.198, 3.701, 9.75], [8.499, 0.38, 6.356], [6.005, 5.307, 7.948], [9.253, 5.872, 6.891], [7.178, 3.477, 9.594], [4.682, 7.717, 11.065], [2.183, 1.842, 8.137], [8.112, 10.235, 7.799], [0.698, 2.908, 6.216], [6.48, 9.082, 9.604], [9.8, 2.844, 7.064], [0.236, 6.442, 10.079], [0.973, 2.125, 9.24], [5.594, 0.103, 7.33], [6.012, 5.188, 11.815], [8.549, 1.197, 10.807], [1.512, 9.627, 7.805], [5.996, 8.699, 11.182], [10.091, 1.973, 8.4], [9.369, 7.273, 9.681], [4.627, 3.983, 9.965], [7.318, 10.379, 5.344], [6.338, 1.079, 9.521], [1.234, 5.185, 10.524], [6.133, 2.533, 11.68], [7.854, 5.862, 6.059], [1.434, 7.113, 6.042], [9.576, 8.876, 10.216], [2.619, 8.452, 9.789], [1.994, 0.681, 5.776], [9.397, 4.352, 7.43], [8.745, 4.432, 14.134], [9.806, 0.065, 10.956], [6.757, 2.408, 15.404], [8.434, 5.453, 12.822], [5.82, 9.953, 12.128], [5.011, 2.874, 6.141], [5.503, 6.865, 5.841], [4.252, 7.87, 5.849], [6.983, 7.678, 12.12], [10.497, 8.068, 18.275], [0.654, 0.952, 10.382], [9.069, 6.907, 8.155], [4.816, 9.271, 5.133], [8.21, 6.408, 10.446], [2.682, 5.961, 10.578], [5.083, 3.869, 11.548], [2.5, 8.381, 8.197], [2.096, 2.129, 6.532], [8.59, 2.023, 6.334], [3.084, 7.501, 11.045], [5.71, 4.23, 5.56], [5.738, 3.947, 8.824], [7.346, 6.114, 11.804], [3.565, 7.256, 15.502], [7.177, 2.065, 10.458], [7.397, 3.538, 14.353], [1.685, 7.072, 7.661], [0.053, 6.23, 5.923], [9.991, 10.393, 6.05], [1.025, 9.971, 6.275], [4.462, 10.158, 16.788], [6.66, 10.376, 8.512], [6.28, 5.552, 6.347], [3.852, 8.416, 7.316], [5.303, 1.534, 5.259], [3.381, 3.003, 6.107], [5.571, 2.79, 7.686], [1.128, 8.597, 5.447], [7.756, 1.132, 15.384], [5.718, 0.02, 5.706], [2.946, 6.941, 5.356], [8.254, 5.349, 20.177], [8.252, 9.334, 18.264], [6.476, 9.254, 22.047], [4.832, 7.832, 20.069], [2.325, 4.994, 14.362], [6.473, 4.008, 22.049], [10.038, 10.148, 12.474], [8.226, 3.682, 23.86], [8.226, 8.933, 23.86], [4.724, 5.122, 22.342], [4.689, 0.096, 20.153], [1.252, 0.03, 20.09], [10.064, 1.446, 19.689], [9.974, 9.256, 22.044], [1.232, 1.239, 23.807], [8.224, 10.37, 22.334], [9.931, 6.988, 16.322], [2.72, 1.615, 19.79], [8.068, 4.195, 18.171], [9.978, 1.281, 21.853], [4.726, 1.239, 23.806], [2.972, 4.009, 22.049], [5.268, 1.777, 14.992], [1.135, 5.998, 16.783], [4.726, 10.369, 22.335], [9.347, 2.774, 18.471], [1.223, 3.679, 23.867], [1.163, 2.697, 19.974], [6.636, 0.158, 18.224], [6.475, 6.532, 21.857], [2.974, 7.785, 23.439], [3.647, 10.113, 14.347], [2.974, 2.532, 23.434], [4.976, 4.078, 18.263], [9.975, 2.535, 23.435], [4.459, 2.485, 19.367], [1.303, 9.672, 18.025], [1.22, 8.932, 23.861], [1.225, 5.12, 22.342], [9.901, 6.614, 19.666], [8.576, 8.597, 16.437], [2.977, 1.286, 21.847], [8.246, 0.415, 20.198], [3.168, 6.67, 19.734], [4.721, 3.68, 23.863], [6.529, 6.758, 19.692], [4.841, 9.31, 18.551], [9.978, 4.004, 22.048], [8.218, 1.242, 23.804], [1.265, 5.917, 20.113], [1.231, 6.492, 23.811], [1.224, 10.372, 22.334], [6.417, 8.176, 18.121], [2.979, 6.535, 21.855], [2.973, 9.26, 22.052], [9.974, 6.531, 21.857], [8.227, 6.491, 23.812], [3.709, 3.489, 16.73], [6.362, 1.384, 19.77], [6.473, 1.282, 21.848], [4.726, 8.929, 23.86], [6.476, 7.783, 23.439], [2.854, 8.467, 18.627], [6.433, 5.521, 18.121], [9.975, 7.788, 23.436], [4.752, 5.259, 20.222], [6.788, 3.239, 19.396], [6.473, 2.534, 23.432], [8.227, 5.121, 22.34], [4.725, 6.489, 23.816], [10.055, 3.447, 13.97], [2.435, 0.983, 17.889], [1.636, 3.602, 13.394], [1.615, 9.905, 16.037], [6.216, 9.713, 15.106], [2.452, 8.53, 14.59], [2.062, 1.892, 14.436], [2.854, 5.467, 16.23], [10.092, 0.79, 14.809], [8.299, 7.969, 19.8], [10.309, 7.51, 12.571], [3.374, 1.143, 15.948], [3.751, 3.493, 12.362], [9.949, 0.135, 18.093], [6.658, 3.255, 16.824], [9.282, 5.796, 17.938], [0.778, 4.856, 12.01], [8.989, 5.535, 15.293], [4.216, 1.049, 12.593], [2.345, 7.948, 12.433], [3.705, 5.722, 18.073], [0.47, 7.844, 14.76]]}, "structure_after_r2SCAN": {"cell_angstrom": [10.5, 10.5, 29.0], "elements": "O Si O Si O O O O O O Si O Si O O O O Si O Si O O O Si O O Si O O O O Si Si Si O O Si O Si O O O O O O O Si Si Si O Si O Si Si O Si O O O O Si O Si Si O O O O O O Si O O Hf O O O O O O O Hf O O Hf O O Hf Hf Hf Hf O O O O O Hf O O O O O Hf O Hf Hf Hf O Hf O Hf Hf O O O Hf O Hf Hf O O O O Hf O O O O O O Hf O O Hf O O Hf O O Hf Hf O O O Zr O Sr Zr O Zr Sr O Sr Zr O O O O O O Sr O O O", "tags": "10001100010110110101101110011001111100011100111000100111100001000000010011211212221112221112221121211221212112211211211221221222211222112112221111111111111111111111", "positions_angstrom": [[1.232, 3.705, 9.745], [8.499, 0.38, 6.356], [6.005, 5.307, 7.948], [9.253, 5.872, 6.891], [7.214, 3.446, 9.521], [4.839, 7.657, 10.928], [2.183, 1.842, 8.137], [8.112, 10.235, 7.799], [0.698, 2.908, 6.216], [6.545, 9.059, 9.536], [9.8, 2.844, 7.064], [0.324, 6.421, 10.033], [0.977, 2.141, 9.236], [5.594, 0.103, 7.33], [6.244, 5.224, 11.848], [8.597, 1.166, 10.712], [1.512, 9.627, 7.805], [6.081, 8.703, 11.107], [10.091, 1.973, 8.4], [9.469, 7.288, 9.655], [4.726, 4.007, 10.048], [7.318, 10.379, 5.344], [6.318, 1.066, 9.534], [1.377, 5.204, 10.486], [6.257, 2.544, 11.679], [7.854, 5.862, 6.059], [1.434, 7.113, 6.042], [9.684, 8.901, 10.111], [2.711, 8.503, 9.772], [1.994, 0.681, 5.776], [9.397, 4.352, 7.43], [9.081, 4.65, 14.149], [9.86, 0.054, 10.889], [7.217, 2.504, 15.318], [8.67, 5.686, 12.867], [5.84, 10.014, 11.957], [5.011, 2.874, 6.141], [5.503, 6.865, 5.841], [4.252, 7.87, 5.849], [7.071, 7.785, 12.131], [11.166, 8.382, 18.17], [0.716, 0.955, 10.358], [9.069, 6.907, 8.155], [4.816, 9.271, 5.133], [8.317, 6.495, 10.475], [2.816, 5.989, 10.38], [5.281, 3.931, 11.621], [2.5, 8.381, 8.197], [2.096, 2.129, 6.532], [8.59, 2.023, 6.334], [3.24, 7.478, 10.951], [5.71, 4.23, 5.56], [5.738, 3.947, 8.824], [7.513, 6.226, 11.862], [4.386, 7.312, 14.871], [7.231, 2.056, 10.415], [7.738, 3.748, 14.326], [1.685, 7.072, 7.661], [0.053, 6.23, 5.923], [9.991, 10.393, 6.05], [1.025, 9.971, 6.275], [5.096, 10.081, 16.439], [6.66, 10.376, 8.512], [6.28, 5.552, 6.347], [3.852, 8.416, 7.316], [5.303, 1.534, 5.259], [3.381, 3.003, 6.107], [5.571, 2.79, 7.686], [1.128, 8.597, 5.447], [8.175, 1.22, 15.178], [5.718, 0.02, 5.706], [2.946, 6.941, 5.356], [9.028, 5.674, 19.915], [8.95, 9.68, 18.167], [7.252, 9.619, 21.82], [5.619, 8.192, 19.836], [2.277, 5.116, 14.704], [7.249, 4.372, 21.821], [10.076, 10.109, 12.391], [9.002, 4.046, 23.632], [9.002, 9.297, 23.633], [5.5, 5.486, 22.115], [5.409, 0.461, 19.925], [1.998, 0.355, 19.878], [10.836, 1.771, 19.45], [10.75, 9.62, 21.817], [2.008, 1.604, 23.58], [9.0, 10.735, 22.107], [10.617, 7.315, 16.182], [3.528, 1.898, 19.542], [8.851, 4.496, 17.929], [10.754, 1.645, 21.626], [5.502, 1.604, 23.579], [3.748, 4.373, 21.822], [5.701, 1.907, 14.955], [2.185, 7.249, 16.269], [5.502, 10.734, 22.108], [10.107, 3.063, 18.211], [1.999, 4.044, 23.64], [1.967, 2.986, 19.66], [7.299, 0.467, 18.035], [7.251, 6.896, 21.63], [3.75, 8.15, 23.211], [3.994, 10.149, 14.06], [3.75, 2.897, 23.207], [5.747, 4.459, 18.019], [10.751, 2.899, 23.208], [5.223, 2.848, 19.098], [2.016, 9.897, 17.904], [1.996, 9.297, 23.634], [2.001, 5.484, 22.114], [10.674, 6.914, 19.494], [9.381, 8.939, 16.316], [3.753, 1.65, 21.62], [8.998, 0.72, 19.941], [3.931, 7.037, 19.535], [5.497, 4.044, 23.635], [7.282, 7.07, 19.467], [5.604, 9.628, 18.301], [10.754, 4.369, 21.821], [8.994, 1.607, 23.577], [2.045, 6.221, 19.913], [2.007, 6.856, 23.584], [2.0, 10.736, 22.106], [7.203, 8.485, 17.921], [3.755, 6.9, 21.627], [3.749, 9.624, 21.825], [10.75, 6.896, 21.63], [9.003, 6.856, 23.585], [4.588, 4.063, 16.416], [7.089, 1.759, 19.539], [7.249, 1.646, 21.621], [5.502, 9.293, 23.633], [7.252, 8.148, 23.212], [3.58, 8.81, 18.554], [7.252, 5.844, 17.84], [10.751, 8.152, 23.209], [5.552, 5.636, 19.975], [7.612, 3.594, 19.245], [7.249, 2.898, 23.205], [9.003, 5.486, 22.112], [5.501, 6.853, 23.589], [10.331, 3.624, 13.927], [3.285, 1.156, 17.671], [1.843, 3.746, 13.527], [2.212, 10.074, 15.914], [6.555, 9.818, 14.511], [2.849, 8.525, 14.522], [2.52, 1.958, 14.25], [3.691, 5.842, 15.953], [10.423, 0.414, 14.863], [9.031, 8.276, 19.635], [10.566, 7.576, 12.447], [3.896, 1.081, 15.652], [3.962, 3.637, 12.469], [10.691, 0.448, 17.875], [7.291, 3.342, 16.757], [10.337, 5.952, 17.742], [1.1, 4.978, 12.026], [9.505, 5.764, 15.268], [4.066, 1.069, 12.183], [2.572, 7.913, 12.354], [4.408, 6.133, 17.847], [0.753, 8.299, 14.463]]}, "run_times": ["melt and quench of 2 cells with the learned potential PET-MAD, 64 runs (164 atoms): 3,184 to 4,962 s each on 4 vCPUs (AMD EPYC, Intel Xeon).", "r²SCAN relaxation, 128 runs (164 atoms): 120 to 1,260 s each on 16 vCPUs (AMD EPYC, Intel Xeon).", "HSE06 single point, 4 runs (164 atoms): 461 to 1,024 s each on 16 vCPUs (AMD EPYC, Intel Xeon)."]}